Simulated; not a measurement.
{"film": "amorphous In–Ga–Zn oxide (In:Ga:Zn = 3:1:1)", "defect": "one added H", "method": "Plane-wave PAW DFT in VASP 6.6.1, with the potentials In_d, Ga_d_GW, Zn, O and H, at 450 eV, in a periodic amorphous cell of about 72 metal atoms, made self-consistent at the one k-point (¼, ¼, ¼). Each run begins with a rough one in PBEsol, which in a charged cell gives a BRMIX warning, as it starts from neutral atoms. Every run is a single point at a structure that r²SCAN relaxed in our DFT code, in a cell that a learned potential had quenched. A defect's structure is a minimum from a search about one site. It needn't be the lowest there, nor its charge the stable one. The cell has one defect for about 100 O, and a uniform background cancels any charge. Its O are matched to the perfect film's by the least movement, which also names any vacant site, and a distance from the defect is from the nearest of that site and its H. r²SCAN and LAK are meta-GGAs, and HSE06 is a screened hybrid. A quadrupole coupling, as NMR sees it, is C_Q = eQV_zz/h, where V_zz is the largest principal value in size of the electric field gradient at the nucleus, with the atoms at rest and no spin. η is that tensor's asymmetry, from 0 to 1, and near 1 the sign of C_Q means little. Q is 2.85783 for ²H, −25.58 for ¹⁷O, 772 for ¹¹⁵In, 107 for ⁷¹Ga and 122 for ⁶⁷Zn, in mb (Pyykkö, Mol. Phys. 116, 1328, 2018), the last good to 8%. The cores are frozen, so their polarisation is left out. The atoms described are any H, any hydroxyl's O, the nearest metal to any H on metal and, where electrons are trapped, the nearby metal or pair of metals whose spheres gain most s electrons in r²SCAN. Beside an H, those must also match the metals that hold the electrons in our DFT code. If that leaves no O or no metal, the most changed one is added, which is that within 4 Å whose 1s level the defect moves most, up or down. In, Ga and Zn count as bonded to O within 2.65, 2.35 and 2.5 Å, and to H within 2.45, 2.2 and 2.25, and H to O within 1.3.", "film's_making": "The film is modelled by 8 cubic, periodic and stoichiometric cells of 168 atoms, with no surface and no hydrogen of their own. A learned potential cooled each from a melt, at 10 K/ps from 1,900 to 700 K, at no pressure. r²SCAN relaxed the cells to zero pressure, though a cube keeps a shear stress of about 1 GPa, and aged them: it put a vacancy (neutral, and +2) or a proton at each O, or a hydride beside each metal atom, relaxed, undid that and relaxed again, and kept any form that was over 0.04 eV lower with no O–O or metal–metal bond. A wider search can still find lower ones. A sputtered or ALD film isn't made so, and its structure may differ.", "known_errors": "Against PySCF's r²SCAN with all electrons in 11 small molecules, the gradients at In, Ga and Zn were on average 10 to 12% too small with the usual potentials, and 2 to 4% with semicore ones, which free the next s and p shells. With either they were about 4% too small at O, and 3% too large at H. In four cells of amorphous InGaZnO₄, semicore potentials raised In's by 10%, Ga's by 9% and Zn's by 4%. No value here is corrected for that. In five defects' cells with the usual potentials, a cutoff of 600 eV or four k-points moved an element's in r²SCAN by under 1% on average. No larger cell was tried, and no second code has repeated a film.", "lab_check": "Against seven measured couplings of Zn, Ga and O in crystalline oxides and hydroxides, r²SCAN's median miss was 20%, which misses our bar of 15%, LAK's 20% and HSE06's 18%. r²SCAN's were 20 to 26% too small at three Ga, 43% at the one Zn, and up to 17% too large at three O. With semicore potentials, which we tried afterwards, its median miss was 18%. We found none at In or H, or in a film.", "series": "Quadrupole couplings: added H atoms in amorphous In–Ga–Zn oxide (In:Ga:Zn = 3:1:1)", "cell": {"name": "cell 6, site 71", "atoms_with_no_defect": "In42 Ga14 Zn14 O98", "side_Å": 13.04, "film's_density_g/cm³": 6.27}, "charge": "+1", "hydrogen_is": "a hydroxyl", "atoms_within_4_Å_of_the_defect_or_described_below,_by_their_numbers_in_this_cell,_xyz_in_Å": "H 168: 0.00 0.00 0.00; O 71: -0.43 -0.64 -0.67; O 141: 0.75 0.72 1.02; In 0: 2.07 1.32 -0.41; Ga 42: -1.96 -0.21 -1.67; Zn 69: -0.88 1.40 2.02; In 27: -1.75 -1.76 0.87; In 23: 1.70 -0.96 1.92; O 134: -1.66 -0.25 2.28; Zn 63: 0.44 -2.30 -1.73; O 111: 0.81 2.01 -1.96; O 140: 0.21 -2.47 1.61; O 75: -1.65 2.68 0.80; O 147: 3.17 -0.98 0.47; O 113: -3.24 -0.74 -0.52; O 121: -1.19 -3.13 -0.65; O 101: -2.20 1.55 -2.15; In 24: -1.16 3.06 -1.25; O 95: 1.52 -1.07 -3.00; O 73: -1.35 -0.72 -3.28; In 21: 0.28 0.62 -3.68; O 114: 2.61 2.91 0.83", "nuclei": [{"nucleus": "²H of atom 168", "is": "a hydroxyl's H", "neighbours_(and_how_many_O_each_metal_has)": "nearest O at 1.023 and 1.45 Å; its O has Ga at 1.88 Å (4 O), Zn at 2.15 Å (5 O), In at 2.32 Å (6 O)", "C_Q_MHz": {"r²SCAN": 0.141, "LAK": 0.135, "HSE06": 0.141}, "η": {"r²SCAN": 0.04, "LAK": 0.05, "HSE06": 0.05}}, {"nucleus": "¹⁷O of atom 71", "is": "a hydroxyl's O", "neighbours_(and_how_many_O_each_metal_has)": "Ga at 1.88 Å (4 O), Zn at 2.15 Å (5 O), In at 2.32 Å (6 O); H at 1.023 Å", "from_the_defect_Å": 1.02, "in_the_perfect_film": "Ga at 1.86 Å (4 O), Zn at 2.06 Å (5 O), In at 2.34 Å (6 O), In at 2.48 Å (5 O)", "moved_from_there_Å": 0.28, "in_the_perfect_film_in_r²SCAN": {"C_Q_MHz": -3.24, "η": 0.31}, "C_Q_MHz": {"r²SCAN": -3.74, "LAK": -3.88, "HSE06": -3.8}, "η": {"r²SCAN": 0.79, "LAK": 0.77, "HSE06": 0.75}}, {"nucleus": "⁷¹Ga of atom 42", "is": "the most changed metal within 4 Å", "neighbours": "O at 1.80, 1.80, 1.84 and 1.88 Å; nearest metal Ga at 2.92 Å", "from_the_defect_Å": 2.58, "in_the_perfect_film": "O at 1.82, 1.83, 1.85 and 1.86 Å; nearest metal In at 2.86 Å", "moved_from_there_Å": 0.21, "in_the_perfect_film_in_r²SCAN": {"C_Q_MHz": 18.3, "η": 0.67}, "C_Q_MHz": {"r²SCAN": -26.6, "LAK": -26.6, "HSE06": -27.8}, "η": {"r²SCAN": 0.66, "LAK": 0.65, "HSE06": 0.65}}], "other_atoms_within_4_Å": {"columns": "the atom (and its neighbours), its distance from the defect in Å, C_Q in MHz in the perfect film in r²SCAN, the same here in r²SCAN, LAK and HSE06, and η here in r²SCAN", "rows": ["O 141 (In2Zn, was In3Zn) 1.45 3.90 3.19 2.94 3.34 0.78", "In 0 (4 O, was 5 O) 2.49 -353 -330 -328 -350 0.56", "Zn 69 (4 O) 2.61 -26.2 25.6 25.7 25.9 0.45", "In 27 (6 O) 2.63 -233 -250 -248 -264 0.47", "In 23 (5 O) 2.74 110 130 128 138 0.79", "O 134 (In2Zn) 2.83 4.17 4.27 3.78 4.58 0.42", "Zn 63 (5 O) 2.91 16.2 10.1 -10.4 10.3 0.99", "O 111 (In4) 2.92 2.27 2.19 2.12 2.25 0.28", "O 140 (In4) 2.96 2.66 2.60 2.37 2.78 0.84", "O 75 (In2Zn2) 3.25 3.17 2.45 2.27 2.61 0.19", "O 147 (In3) 3.35 4.10 4.39 4.04 4.67 0.76", "O 113 (InGa2) 3.37 5.22 5.02 4.58 5.27 0.28", "O 121 (In3Zn) 3.41 2.20 2.73 2.59 2.80 0.23", "O 101 (InGa2) 3.44 5.00 5.31 5.01 5.49 0.33", "In 24 (6 O) 3.50 278 275 273 288 0.53", "O 95 (In3Zn) 3.53 -1.81 -1.42 -1.29 -1.54 0.81", "O 73 (InGaZn) 3.62 2.95 4.40 4.21 4.53 0.40", "In 21 (5 O) 3.74 326 334 328 354 0.41", "O 114 (In3Ga) 3.99 2.38 1.48 1.34 1.55 0.57"]}, "run_times": ["r²SCAN ground state, with core levels and field gradients, in VASP, 2 runs (168 to 169 atoms): 613 to 889 s each on 16 vCPUs (Intel Xeon).", "LAK ground state, with core levels and field gradients, in VASP (169 atoms): 700 s on 16 vCPUs (Intel Xeon).", "HSE06 ground state, with core levels and field gradients, in VASP (169 atoms): 2,906 s on 16 vCPUs (AMD EPYC)."]}